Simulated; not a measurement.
{"formula": "Sc3Ni2RuGa3", "space_group": "P-62m", "property": "orbital make-up of the electronic states", "method": {"name": "r²SCAN, with Löwdin's projections of the states", "program": "our DFT code", "known_error": "In our tests on 61 crystals, our DFT code and VASP agreed within 0.05 eV on a centre and 1 point on a share nine times in ten, but another choice of orbitals often changes a share by 10 to 60% of itself, and typically moves a centre by 0.1 eV, or by 0.3 for an early metal's d and 0.7 for a metal's p."}, "notes": ["Our DFT code projects the states on free atoms' orbitals, made orthogonal by Löwdin's method, and our own script averages over energy, so counts and shares are approximate.", "A shell's centre is the mean energy of the middle 80% of its filled states, over all its element's atoms, and its marks are the means around their 10% and 90% points. Its count includes its share of the bonds, so a formally empty shell has one too.", "Energies are from the Fermi level, and states are counted down to −12 eV, or −17 for Sc 3d, Ga 4s and Ga 4p. A shell may have gaps between its marks, so its centre is a mean and needn't be a level. Weight in a distant band can pull a mark far out, and the centre too.", "Densities of states are of both spins, and are converged to about 5%, except beside narrow peaks and in dips. Those at the Fermi level are averaged over about 0.1 eV, so beside a steep edge they take in its tail.", "The rest of the states lies in shells that aren't named, such as most elements' outer s, or in no orbital, as between the atoms. Most metals' empty p shells aren't projected on, so their neighbours' counts and shares take in part of that weight.", "The d shell of Sc is wide enough to take in part of the neighbours' states, so its weight in the filled states and at the Fermi level can be too high."], "values": {"filled_shells": {"Sc 3d": {"electrons_per_atom": 1.9, "centre_eV": -2.06, "lower_mark_eV": -5.3, "upper_mark_eV": -0.3}, "Ni 3d": {"electrons_per_atom": 8.9, "centre_eV": -1.93, "lower_mark_eV": -2.7, "upper_mark_eV": -1.1}, "Ru 4d": {"electrons_per_atom": 7.5, "centre_eV": -2.19, "lower_mark_eV": -4.3, "upper_mark_eV": -0.9}, "Ga 4s": {"electrons_per_atom": 1.2, "centre_eV": -6.79, "lower_mark_eV": -8.4, "upper_mark_eV": -2.9}, "Ga 4p": {"electrons_per_atom": 2.4, "centre_eV": -2.74, "lower_mark_eV": -5.6, "upper_mark_eV": -0.4}}, "states_at_the_fermi_level_per_eV_per_atom": 0.58, "mean_states_per_eV_per_atom_in_ranges_from_the_fermi_level": {"−1.5 to 0 eV": 0.78, "−0.3 to 0 eV": 0.62, "0 to 0.3 eV": 0.65, "0 to 1.5 eV": 0.55}, "shares_at_the_fermi_level_percent": {"Sc 3d": 35, "Ga 4p": 30, "Ru 4d": 13, "Ni 3d": 12, "Ga 4s": 1, "the rest": 9}, "states_at_the_fermi_level_per_eV_per_atom_of_its_element": {"Sc 3d": 0.61, "Ni 3d": 0.31, "Ru 4d": 0.7, "Ga 4s": 0.019, "Ga 4p": 0.53}}, "structure": {"cell": {"a": 7.108, "c": 3.236}, "sites": [["Sc", "3f", 0.3903, 0, 0], ["Ni", "2d", "1/3", "2/3", 0.5], ["Ru", "1a", 0, 0, 0], ["Ga", "3g", 0.715, 0, 0.5]], "relaxed_in": "r²SCAN", "starting_structure": "a calculated one from the Open Quantum Materials Database"}, "ground_state": {"method": "r²SCAN", "program": "our DFT code", "energy_above_hull_meV_per_atom": 27, "magnetic_order": "none"}, "notes_on_the_results": {"notes": ["Within 1.5 eV of the Fermi level the density of states, per eV and atom and averaged over about 0.1 eV, is highest (1.56) at −1.35 eV. It stays above half of that from −2.78 to −1.18 eV, which reaches beyond those 1.5 eV. Within 1.5 eV of the Fermi level it is lowest (0.28) at +0.75 eV."]}, "run_times": {"this_property": ["Our DFT code, r²SCAN single point with density of states (9 atoms, 396 k-points, 2,420-point k-mesh for the density of states): 26 s on 16 vCPUs (AMD EPYC)."]}}